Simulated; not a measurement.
{"formula": "BiCu3S3", "space_group": "P2_12_12_1", "property": "an insulator's band gap by Slater's half-occupation idea, a semilocal stand-in for GW", "method": {"name": "the DFT-1/2 method, starting from the crystal as relaxed in r²SCAN", "program": "VASP 6.6.1; Quantum ESPRESSO 7.5 for the free atoms' tabulated potentials", "run_in": "PBEsol-1/2", "in_general": "Ferreira, Marques and Teles's method (2008) adds to PBEsol the change in an atom's potential on losing half an electron, cut off to give the widest gap. It is self-consistent, without spin–orbit coupling. Against Tran and Blaha's measured gaps (2017), ours average 0.3 eV too wide for 32 semiconductors (at worst 1.0), and too narrow for five wide-gap oxides (0.5), seven wide-gap halides (1.0), and copper(I) oxide and halides (0.9). Quantum ESPRESSO's atomic code gives that change in the potential, and VASP the levels. Our own scripts trim the change, add it to the PAW data, choose the shells and radii, and find the band edges.", "caveats": ["The compounds of copper(I) that we compared with measurement have much Cu d at the top too. On average the gaps of three halides and an oxide came out 0.9 eV too narrow, and those of six chalcopyrites with S, Se or Te 0.3 eV.", "Its base functional and its rule for d shells were kept here partly because the alternatives overshot measured gaps further, and this crystal may have been among those compared."]}, "notes": ["In plain PBEsol, the valence top's projection on the atoms' orbitals is 65% Cu d and 29% S p. Half an electron was taken from each of Cu 3d and S 3p."], "structure": {"cell": {"a": 6.659, "b": 7.73, "c": 10.46}, "sites": [["Bi", "4a", 0.1232, 0.1961, 0.263], ["Cu", "4a", 0.0256, 0.5599, 0.5417], ["Cu", "4a", 0.0645, 0.1734, 0.5962], ["Cu", "4a", 0.1282, 0.3637, 0.9145], ["S", "4a", 0.0932, 0.8088, 0.4271], ["S", "4a", 0.1019, 0.8271, 0.0585], ["S", "4a", 0.118, 0.5514, 0.7491]], "relaxed_in": "r²SCAN", "starting_structure": "a measured one from the Crystallography Open Database"}, "values": {"band_gap_in_PBEsol-1/2_in_eV": 2.02, "excess_of_the_least_direct_gap_over_the_band_gap_in_PBEsol-1/2_in_eV": 0.09}, "notes_on_the_results": {"notes": ["Band gap in PBEsol-1/2, by VASP, on the structure that r²SCAN gave: 2.02 eV, indirect, from Γ to a point near k = (0.42, 0, 0). The least direct gap is 2.11 eV, at a point near k = (0, 0.17, 0). Here k is in the reciprocal axes of the conventional cell.", "The radii were scanned on a coarser k-mesh, where plain PBEsol gives a gap of 0.79 eV. With Cu 3d's potential cut off at 1.54, 1.80 and 2.11 Å, the gap is 2.02, 2.03 and 2.01 eV, against 1.21 without it, so 1.76 Å was taken, at the peak of a curve through those. With S 3p's potential cut off at 1.89, 2.21 and 2.59 Å, the gap is 1.98, 2.03 and 1.97 eV, against 1.48 without it, so 2.20 Å was taken, at the peak of a curve through those.", "With the correction, the projection is 58% Cu d and 34% S p at the valence top, and 40% Bi p, 11% Cu s and 11% S p at the conduction bottom. The compounds of copper(I) that we compared with measurement have much Cu d at the top too. On average the gaps of three halides and an oxide came out 0.9 eV too narrow, and those of six chalcopyrites with S, Se or Te 0.3 eV. Spin–orbit coupling, which is left out, would lower a bottom of Bi p and narrow the gap.", "Band gap in r²SCAN itself, by our DFT code in the ground state: 1.00 eV, indirect, from Γ to a point near k = (0.5, 0.12, 0.5)."]}, "run_times": {"this_calculation": ["VASP, PBEsol-1/2 ground state and band-edge search, with the coarser runs that choose the correction (28 atoms, 36 k-points): 40 min on 16 vCPUs (Intel Xeon)."]}}